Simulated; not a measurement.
{"material": "amorphous Fe₆₀B₂₈Ni₁₂", "nominal_atomic_percent": {"B": 28.0, "Fe": 60.0, "Ni": 12.0}, "how_its_cells_were_made": "The learned potential PET-OMat-S 1.0 cooled 4 melts of about 100 atoms (starting temperature 2600 K) at 71 to 73 K/ps, with its pressure corrected to DFT's, to 45% of their starting temperature, and then to 300 K in a few ps. VASP, in r²SCAN at one k-point, with collinear spin from a ferromagnetic start, then relaxed each glass's atoms and volume at 0 K. So fast a quench leaves more disorder than a real glass has, and the composition may really crystallise or unmix.", "cell": "Number 4 of 4. One cell's values scatter about the glass's.", "atoms_in_the_cell": {"B": 28, "Fe": 60, "Ni": 12}, "structure": {"method": "A learned potential's quench, relaxed in r²SCAN by VASP.", "cubic_cell_side_angstrom": 9.951, "positions_angstrom": {"B": [[8.16, 9.76, 4.76], [9.67, 7.05, 4.43], [4.9, 7.03, 8.49], [7.33, 3.34, 9.45], [9.39, 1.77, 1.73], [4.82, 1.8, 0.54], [0.02, 0.13, 4.13], [4.4, 4.09, 8.25], [3.17, 0.44, 6.95], [7.94, 8.05, 8.57], [3.43, 7.66, 3.59], [5.15, 0.1, 0.68], [1.79, 4.93, 5.66], [0.56, 5.8, 8.23], [8.95, 5.75, 5.34], [4.27, 4.73, 1.57], [5.59, 3.79, 7.0], [0.05, 2.49, 8.5], [8.53, 9.7, 8.65], [6.68, 7.25, 3.12], [7.85, 7.06, 1.69], [3.48, 4.67, 5.7], [5.76, 8.68, 5.9], [0.68, 8.46, 0.43], [5.69, 2.99, 3.32], [2.18, 6.69, 2.81], [1.78, 3.65, 2.99], [5.72, 5.46, 0.92]], "Fe": [[0.23, 0.54, 7.44], [1.04, 4.19, 9.47], [9.87, 4.24, 2.07], [4.31, 8.64, 7.36], [1.72, 0.99, 5.55], [3.67, 2.58, 6.88], [6.55, 7.07, 9.89], [0.73, 6.56, 6.34], [8.26, 5.8, 3.31], [6.24, 9.34, 4.08], [7.75, 3.05, 2.71], [0.17, 0.67, 9.82], [2.4, 4.66, 7.57], [2.94, 6.76, 5.5], [8.53, 6.4, 7.36], [6.94, 5.25, 5.82], [2.18, 9.27, 8.99], [3.03, 0.71, 0.93], [2.01, 1.88, 8.45], [4.19, 0.73, 8.76], [3.45, 3.21, 9.82], [8.64, 8.36, 3.19], [5.56, 0.88, 6.61], [4.35, 1.47, 4.46], [5.73, 2.48, 8.61], [5.93, 5.06, 3.06], [7.31, 1.24, 0.58], [8.18, 0.65, 2.87], [7.71, 4.96, 0.93], [4.04, 5.63, 9.62], [1.45, 2.4, 1.32], [9.07, 2.99, 0.27], [1.77, 6.68, 9.92], [6.38, 5.04, 8.62], [4.23, 8.29, 0.05], [0.46, 9.83, 2.1], [4.71, 5.7, 6.93], [2.42, 3.13, 4.82], [2.36, 0.7, 3.28], [3.42, 5.13, 3.64], [1.4, 8.28, 4.03], [0.84, 5.35, 3.98], [7.58, 7.58, 5.18], [9.05, 1.45, 5.56], [6.4, 9.53, 8.92], [4.52, 6.83, 1.99], [5.71, 1.22, 2.38], [2.22, 4.98, 1.52], [3.71, 2.88, 2.43], [0.34, 2.21, 3.62], [5.88, 3.41, 1.11], [6.83, 1.77, 4.67], [6.48, 8.8, 1.66], [5.23, 6.89, 4.69], [9.14, 6.42, 9.8], [8.61, 8.72, 0.58], [6.44, 7.42, 7.31], [0.53, 3.23, 6.53], [7.4, 3.06, 6.58], [8.11, 1.68, 8.21]], "Ni": [[0.07, 8.18, 8.34], [5.09, 3.74, 5.07], [8.82, 4.24, 8.21], [9.68, 8.78, 5.67], [4.28, 9.24, 2.62], [2.31, 8.35, 1.66], [7.63, 9.56, 6.73], [1.91, 8.79, 6.63], [3.81, 9.13, 5.04], [8.75, 3.82, 4.72], [2.78, 7.01, 7.93], [0.3, 6.95, 2.0]]}}, "density": {"method": "The volume that VASP's r²SCAN gave after the learned potential's quench.", "known_error": "Against 31 measured amorphous metals it was 3% high on average, and its root-mean-square error in a change was 9%.", "g_per_cm3": 7.34}}